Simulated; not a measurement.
{"formula": "BaAgAu2Si", "space_group": "P4/mmm", "property": "optical response and colour of a metal", "method": {"name": "r²SCAN", "program": "dft", "known_error": "In our tests on 21 metals, its reflectance near 633 nm missed the measured one by 4 percentage points in the median, but by 19 to 28 in copper, TiN and AuAl₂, and in an earlier test by 38 in VN."}, "notes": ["The spectrum is that of independent particles, without local fields or spin–orbit coupling. The free electrons' damping isn't calculated, but taken as 0.1 eV. The transitions between bands are smeared by 0.1 eV, and their lifetimes, which would smooth peaks and dips, are left out.", "A reflectance is a flat surface's at normal incidence, and the colour is that of its mirror reflection in daylight. They and ε are means over polarisations. The film is free-standing and has that mean ε, and the sunlight is AM1.5G. The sphere is far smaller than the wavelength, and a value for a range is a mean over photon energy. The dip is the lowest clear local minimum from 390 to 750 nm, and its place is only rough.", "r²SCAN puts the filled d bands of Ag and Au too high, so any transitions from them begin too low, in a true metal by some tenths of an eV.", "The lowest plasmon is taken as the first energy at which ε₁ rises through zero with an ε₂ under 2, or under 5 if that zero is sharp. The strongest peak of energy loss can lie far higher. Over 8 eV ε₁ often grazes zero, so the plasmon can be many eV wide, and another zero could have counted. Its energy hasn't been tested against measurement."], "values": {"unscreened_plasma_energy_of_free_electrons_eV": 5.85, "least_unscreened_plasma_energy_over_polarisations_eV": 3.63, "polarisation_of_plasmon_and_onset": "across c", "lowest_plasmon_eV": 10.74, "interband_onset_eV": null, "reflectance_percent": {"450 nm": 40, "550 nm": 42, "633 nm": 45, "650 nm": 46}, "permittivity_at_633_nm": {"ε1": -0.64, "ε2": 11}, "dip_in_reflectance": {"wavelength_nm": 410, "reflectance_percent": 38}, "interband_ε2": {"0.5 eV": 6.3, "0.75 eV": 6.7, "1 eV": 6.5, "1.25 eV": 7.0, "1.5 eV": 8.5, "2 eV": 9.9, "3 eV": 8.7, "5 eV": 4.8}, "plasmonic_quality_−ε1/ε2_at_633_nm": 0.06, "colour_CIELAB": {"L*": 71, "a*": -1, "b*": 2, "C*": 2}, "sunlight_absorbed_by_an_opaque_piece_percent": 44, "daylight_through_a_10_nm_film_percent": 40, "width_of_hyperbolic_range_eV": 0.0, "absorption_of_a_small_sphere_in_water_um2_per_um3": {"400 to 700 nm": 23, "700 to 1350 nm": 9.0}, "mean_interband_ε2_from_800_to_2500_nm": 7.0}, "structure": {"cell": {"a": 4.992, "c": 4.894}, "sites": [["Ba", "1a", 0, 0, 0], ["Ag", "1c", 0.5, 0.5, 0], ["Au", "2e", 0, 0.5, 0.5], ["Si", "1d", 0.5, 0.5, 0.5]], "relaxed_in": "r²SCAN", "starting_structure": "a calculated one from the Alexandria database"}, "ground_state": {"method": "r²SCAN", "program": "dft", "energy_above_hull_meV_per_atom": 133, "magnetic_order": "none"}, "notes_on_the_results": {"notes": ["The free electrons' plasma energy is 5.85 eV (6.7 across c and 3.6 along c). The plasmon is given for light polarised across c, where the crystal conducts best. That polarisation's ε₁ first rises through zero at 6.22 eV, but with an ε₂ of 3.2 that is too damped to count as a plasmon. With such a loss a zero counts only if its width is under a fifth of its energy, and this one's width is more than that energy. The lowest zero that is sharp, or has little loss, is the plasmon at 10.74 eV.", "Up to 8 eV, the mean ε₂ of the transitions between bands has local peaks of 11 at 2.4 eV and 12 at 3.4 eV. For light polarised across c, the ε₂ of the transitions between bands is already over 1 at 0.3 eV, the lowest energy that is looked at, so no onset is given. A clear window, in which it stays under 1 just above the plasmon, is looked for only where the plasmon lies under 5 eV.", "At 633 nm, by axis, ε is −2.1 + 10i across c and 2.2 + 12i along c. Depending on the polarisation, it reflects 47% across c and 42% along c, a contrast of 5 points.", "Between 0.5 and 5 eV, a small sphere of it in water absorbs with its most prominent peak at 4.20 eV, where its cross-section for each volume is 91 μm² per μm³ and ε is −2.6 + 4.1i for the polarisation that absorbs most. The sphere's plasmon needs ε₁ near −3.5 and a small ε₂.", "From 1.01 eV to 3.51 eV, ε₁ is negative for one polarisation and positive for another, and that is the widest of several such stretches. But to count as hyperbolic it has to be larger in size than ε₂ in both, and no such range is 0.05 eV wide. Within that stretch it comes nearest at 1.60 eV, where ε is −6.3 + 9.3i across c and 7.2 + 11i along c."]}, "run_times": {"this_property": ["r²SCAN single point with independent-particle optics (5 atoms, 490 k-points, 245-point k-mesh for the optics, 77 bands, k·p interpolation between the k-points): 78 s on 4 vCPUs (Intel Xeon)."]}}